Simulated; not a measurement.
{"formula": "Fe4Te3Se", "space_group": "Imm2", "property": "magnetic ground state among collinear orders", "method": {"name": "r²SCAN+rVV10", "program": "dft", "known_error": "On metals of V to Ni other than oxides and halides in our tests, it told rightly whether a magnet has a net moment or is an antiferromagnet in 82 of 96, made strong magnets' net moments 14% too large on average, and gave moments to 13 of 22 that have no magnetic order. Its competing phases and elements may have used any of our builds. Put on one zero, their energies agreed within 0.13 meV per atom in nine of ten, but about one magnetic run in fifty ended in another state."}, "notes": ["The moments are spins alone, and a site's is that within a sphere whose radius is about 0.4 of its atom's shortest bond.", "A label such as Te1 counts that element's sites, in the structure's order.", "The values with spin–orbit coupling rest on a further run, with no atom moved and the spins started along c. All the others leave it out.", "Plain r²SCAN's moments in the antiferromagnetic metals that we tested were about right where the measured ones are large, but 1 to 2 μB too high where those are about 2 μB or less. Plain r²SCAN also gives moments, small or large, to many metals that have no magnetic order.", "In square sheets of Fe in tetrahedra, r²SCAN gives moments that are too large, and often a gap. Real crystals with such sheets are mostly metals, with smaller moments or, as in FeSe and LiFeAs, no magnetic order."], "caution": "Some of these results are doubtful; see the notes after them.", "values": {"magnetic_order": "antiferromagnetic", "kind_of_order_is_decided_in_this_method": true, "net_moment_μB_per_formula_unit": 0.0, "site_moments_μB": {"Fe": [3.06, -3.06], "Te1": [0.14, -0.14]}, "with_spin_orbit": {"sizes_of_spin_moments_μB": {"Fe": 3.06}}, "without_it_on_the_same_k_points": {"sizes_of_spin_moments_μB": {"Fe": 3.06}}, "list_of_orders": [{"order": "spins opposed in half of the Fe–Fe pairs at 2.74 Å, half at 2.77 Å, all at 3.88 Å, all at 3.90 Å, all at 3.92 Å and all at 6.30 Å", "energy_meV_per_magnetic_atom": -218}, {"order": "spins opposed in half of the Fe–Fe pairs at 2.74 Å, half at 2.77 Å, all at 3.88 Å, all at 3.90 Å, all at 3.92 Å and none at 6.30 Å", "energy_meV_per_magnetic_atom": -216}, {"order": "the ground state's order (spins opposed in half of the Fe–Fe pairs at 2.74 Å, half at 2.77 Å, all at 3.88 Å, none at 3.90 Å, all at 3.92 Å and half at 6.30 Å)", "energy_meV_per_magnetic_atom": -195}, {"order": "spins opposed in all of the Fe–Fe pairs at 2.74 Å, none at 2.77 Å, none at 3.88 Å, all at 3.90 Å, none at 3.92 Å and half at 6.30 Å", "energy_meV_per_magnetic_atom": -186}, {"order": "parallel spins", "energy_meV_per_magnetic_atom": 0}]}, "structure": {"cell": {"a": 5.498, "b": 5.521, "c": 12.603}, "sites": [["Fe", "8e", 0.2334, 0.2309, 0], ["Te", "2a", 0, 0, 0.1545], ["Te", "2a", 0, 0, 0.6295], ["Te", "2b", 0, 0.5, 0.8635], ["Se", "2b", 0, 0.5, 0.3841]], "relaxed_in": "r²SCAN+rVV10", "starting_structure": "a calculated one from the Materials Project"}, "ground_state": {"method": "r²SCAN+rVV10", "program": "dft", "energy_above_hull_meV_per_atom": 0}, "notes_on_the_results": {"notes": ["By their coarse meshes of k-points, the list's energies can be several meV off.", "The crystal's relaxation began in space group I4mm with 8 atoms in the primitive cell, and didn't keep that symmetry.", "Spins are parallel out to 2.57 Å, and opposed in all of the Fe–Fe pairs at 2.93 Å and in all at 2.97 Å.", "This is the lowest state found from 22 collinear starts. The list's distances and energies, per Fe, are from rougher runs with fewer k-points, on one structure from earlier in the search, far from the final one. With the two compared states relaxed and with the full k-points, this state lies 194 meV per Fe below parallel spins. The order that is lowest in the list ends 11.7 meV per Fe above this one. The list leaves out further states, from −155 up."]}}